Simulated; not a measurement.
{"formula": "GeP4", "space_group": "P2_1/c", "property": "electric field gradients and quadrupole couplings", "method": {"name": "r²SCAN", "program": "dft", "known_error": "In our tests on 74 crystals, 83 quadrupole couplings of various elements lay typically 10% from the measured ones, and within 25% four times in five, though small ones can be far off."}, "notes": ["The gradients are for atoms at rest. Vzz is the tensor's principal value of largest size. A coupling is the size of eQVzz/h, for the isotope's tabulated quadrupole moment Q (Stone, IAEA, INDC(NDS)-0833, 2021). A site's number counts its element's sites in the structure's order."], "caution": "Some of these results are doubtful; see the notes after them.", "structure": {"cell": {"a": 5.296, "b": 4.782, "c": 7.869, "beta": 97.57}, "sites": [["Ge", "2a", 0, 0, 0], ["P", "4e", 0.2528, 0.2066, 0.7544], ["P", "4e", 0.4, 0.6183, 0.0976]], "relaxed_in": "r²SCAN", "starting_structure": "a calculated one from the Alexandria database"}, "values": {"sites": {"Ge": {"Vzz_1e21_V_per_m2": 5.38, "asymmetry": 0.55, "Vzz_axis": "towards a neighbouring P", "isotope": "73Ge", "quadrupole_coupling_size_MHz": 25.5, "highest_NQR_line_MHz": 4.14}, "P1": {"Vzz_1e21_V_per_m2": -7.57, "asymmetry": 0.84}, "P2": {"Vzz_1e21_V_per_m2": -5.78, "asymmetry": 0.37}}}, "ground_state": {"method": "r²SCAN", "program": "dft", "energy_above_hull_meV_per_atom": 145, "magnetic_order": "none"}, "notes_on_the_results": {"notes": ["By Löwdin's projections, Ge's p orbital along the axis of Vzz holds 0.68 electrons, and the two across it 0.73 each on average. These counts move charge from anions to cations, so they compare only between sites with like neighbours, and to about 0.03 electron. In our tests an imbalance of under 0.2 electron followed the gradient poorly.", "At P1 and P2, a coarser mesh of k-points may change the gradient by up to a quarter, or by 0.04 × 10²¹ V/m² where it is small.", "Where the asymmetry is near 1, Vzz's sign and axis say little."]}, "run_times": {"this_property": ["r²SCAN single point with electric field gradients, 2 runs (10 atoms): 12 s (924 k-points) and 19 s (2,016 k-points) on 16 vCPUs (AMD EPYC).", "r²SCAN single point (10 atoms, 480 k-points): 9 s on 16 vCPUs (AMD EPYC).", "Together these used 11 vCPU-minutes."]}}